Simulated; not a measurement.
{"formula": "SrSc(PO4)2", "space_group": "C2/m", "property": "Bader charges", "method": {"name": "r²SCAN, with Bader's analysis of the density", "program": "our DFT code", "known_error": "In our tests on over 100 crystals, our DFT code's and VASP's mean charges of an element differed by 0.01 e in the median, and by about 0.3 e at most, in perchlorates, where our DFT code's match a calculation with all the electrons."}, "notes": ["Sites are numbered by element in the order of the structure's list, and are given only where an element's atoms differ by 0.05 e or more.", "A Bader charge is not an oxidation state: in a salt it's usually smaller, and in an alloy it also counts how the atoms share the space.", "Our own script averages the atoms' charges, and gives any maximum of the density on a bond between two like atoms of a non-metal or metalloid to those atoms.", "Electrons between the atoms, as in an electride, count as an atom's unless the density has a maximum there.", "The remaining notes are on the crystal's structure and ground state.", "r²SCAN can give a metal moments that are too large, or that the real one lacks, and can choose the wrong order."], "caution": "The crystal's structure or ground state is in some doubt; see the notes after the results.", "values": {"mean_charges_e": {"Sr": 1.72, "Sc": 2.21, "P": 3.89, "O": -1.46}, "charges_of_unlike_sites_e": {"O1": -1.49, "O2": -1.39, "O3": -1.49}, "mean_basin_volumes_Å3": {"Sr": 17.6, "Sc": 8.3, "P": 2.8, "O": 16.6}}, "structure": {"cell": {"a": 8.433, "b": 5.341, "c": 7.395, "beta": 90.85}, "sites": [["Sr", "2a", 0, 0, 0], ["Sc", "2c", 0, 0, 0.5], ["P", "4i", 0.3592, 0, 0.7286], ["O", "4i", 0.2303, 0, 0.5834], ["O", "4i", 0.2957, 0, 0.923], ["O", "8j", 0.0376, 0.2634, 0.2906]], "relaxed_in": "r²SCAN", "starting_structure": "a calculated one from the Alexandria database"}, "ground_state": {"method": "r²SCAN", "program": "our DFT code", "energy_above_hull_meV_per_atom": 118, "magnetic_order": "ferromagnetic"}, "notes_on_the_results": {"notes": ["The remaining notes are on the crystal's structure and ground state.", "The ground state's Fermi level lies about 0.4 eV below a gap of about 5.0 eV, with 1 hole between them for every 12 atoms. The crystal's carriers and moments are those of holes in its anions' p bands. A functional without exact exchange spreads such holes too far, and so can a hybrid on the same symmetric structure. A real crystal would probably trap them, on single anions or in bonds between two, and not be a magnetic metal."]}, "run_times": {"this_property": ["Our DFT code, r²SCAN single point with Bader charges (12 atoms, 576 k-points, spin-polarised): 38 s on 16 vCPUs (AMD EPYC)."]}}